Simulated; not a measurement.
{"formula": "AcCrPuO6", "space_group": "P-31c", "property": "electric field gradients and quadrupole couplings", "method": {"name": "r²SCAN+U (U = 1 eV on Cr and 1 eV on Pu)", "program": "dft", "known_error": "In our tests on 74 crystals, none a known magnet or with a U, 83 quadrupole couplings lay typically 10% from the measured ones, but small ones can be far off, and in four salts with nearly degenerate d orbitals Fe's Mössbauer splittings were mostly 1.6 to 3 times too large."}, "notes": ["The gradients are for atoms at rest. Vzz is the tensor's principal value of largest size. A coupling is the size of eQVzz/h, for the isotope's tabulated quadrupole moment Q (Stone, IAEA, INDC(NDS)-0833, 2021).", "Spin–orbit coupling is left out, which can move the gradients at and beside Pu. In our tests it moved some heavy elements' by next to nothing, and Bi's in Bi₂Se₃ by over half.", "We haven't compared a gradient at Ac with measurement, so the known error doesn't cover it.", "The gradients are those of the magnetic state, whose order, uneven filling of the orbitals or slight distortion can give a site a gradient or an asymmetry that the structure's symmetry forbids. Where it makes a site's atoms differ, the largest is given. An NQR line leaves out the hyperfine field of that order, which would split it.", "The remaining notes are on the crystal's structure and ground state.", "In our tests on oxides, the gap in r²SCAN with a U missed measured ones by 0.5 eV on average, and was about as often too wide as too narrow.", "With spin–orbit coupling a gap in r²SCAN+U is usually too narrow, so it needn't be nearer the real one than the gap without.", "r²SCAN+U can choose the wrong magnetic order, or give one to a crystal that really has none."], "caution": "Some of these results are doubtful; see the notes after them.", "values": {"sites": {"Cr": {"Vzz_1e21_V_per_m2": -0.85, "asymmetry": 0.0, "isotope": "53Cr", "quadrupole_coupling_size_MHz": 3.07, "highest_NQR_line_MHz": 1.54}, "Ac": {"Vzz_1e21_V_per_m2": -27.9, "asymmetry": 0.0}, "Pu": {"Vzz_1e21_V_per_m2": null}, "O": {"Vzz_1e21_V_per_m2": -3.84, "asymmetry": 0.86, "Vzz_axis": "at 78° to its shortest bond (to Cr)", "isotope": "17O", "quadrupole_coupling_size_MHz": 2.38, "highest_NQR_line_MHz": 0.644}}}, "structure": {"cell": {"a": 5.331, "c": 10.867}, "sites": [["Cr", "2c", "1/3", "2/3", 0.25], ["Ac", "2b", 0, 0, 0], ["Pu", "2d", "2/3", "1/3", 0.25], ["O", "12i", 0.0132, 0.3743, 0.147]], "relaxed_in": "r²SCAN+U (U = 1 eV on Cr and 1 eV on Pu)", "starting_structure": "a calculated one from the Alexandria database"}, "ground_state": {"method": "r²SCAN+U", "program": "dft", "energy_above_hull_meV_per_atom": 179, "magnetic_order": "ferromagnetic", "kind_of_order_is_decided_in_this_method": false}, "notes_on_the_results": {"notes": ["In 10²¹ V/m², Vzz comes out as +36.5 (asymmetry 0.00) at Pu. That isn't given as a value, since the f shell may be partly filled, and this calculation can't be relied on for which of its orbitals are filled.", "By Löwdin's projections, O's p orbital along the axis of Vzz holds 1.67 electrons, and the two across it 1.56 each on average. These counts move charge from anions to cations, so they compare only between sites with like neighbours, and to about 0.03 electron. In our tests an imbalance of under 0.2 electron followed the gradient poorly.", "Where the asymmetry is near 1, Vzz's sign and axis say little.", "The remaining notes are on the crystal's structure and ground state.", "The ground state's moments on plutonium are the spins alone, without the orbital moments that spin–orbit coupling brings. The real moments on plutonium, and their order, may be quite different, or they may vanish.", "The magnetic order is undecided, since the lowest states are too close to rank with confidence.", "The gap depends on the order: in r²SCAN+U and on the same k-points, another state, with opposed spins and no net moment, has a gap that is 0.07 eV wider.", "The electrons with a U may settle in several states, and this is the lowest that a search found in this cell."]}, "run_times": {"this_property": ["r²SCAN+U single point with electric field gradients (18 atoms, 192 k-points, spin-polarised): 51 s on 16 vCPUs (Intel Xeon).", "r²SCAN+U single point (18 atoms, 192 k-points, spin-polarised): 65 s on 16 vCPUs (Intel Xeon).", "Together these used 31 vCPU-minutes."]}}